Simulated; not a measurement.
{"formula": "Rb2Cu2Si8O19", "space_group": "P2_1/m", "property": "band gap and magnetic moments under pressure", "method": {"name": "r²SCAN, from cells of slightly less and more volume with the shape and atoms relaxed, at 0 K", "program": "dft", "known_error": "In our tests of r²SCAN on nine mostly stiff crystals without moments, the gap's dE/d ln V was on average 1.0 eV from the measured one and its dE/dP 7 meV per GPa, though a soft crystal's error per GPa can be many times that, and those tests say nothing of a magnet's slopes."}, "notes": ["The remaining notes are on the crystal's structure and ground state.", "r²SCAN can choose the wrong magnetic order, or give one to a crystal that really has none."], "caution": "Some of these results are doubtful; see the notes after them.", "values": {"gap_slope_with_pressure_meV_per_GPa": 4.1, "gap_slope_with_log_volume_eV": -0.14, "least_direct_gap_slope_with_log_volume_eV": -0.18, "log_moment_slope_with_log_volume": -0.01, "hydrostatic_bulk_modulus_GPa": 32.9}, "structure": {"cell": {"a": 9.839, "b": 8.399, "c": 11.508, "beta": 95.43}, "sites": [["Rb", "2e", 0.0317, 0.25, 0.5607], ["Rb", "2e", 0.3991, 0.25, 0.0262], ["Cu", "4f", 0.3494, 0.0087, 0.5187], ["Si", "4f", 0.069, 0.0648, 0.8888], ["Si", "4f", 0.1555, 0.0683, 0.2849], ["Si", "4f", 0.3102, 0.5617, 0.7749], ["Si", "4f", 0.4223, 0.565, 0.2599], ["O", "2a", 0, 0, 0], ["O", "2e", 0.1098, 0.25, 0.9097], ["O", "2e", 0.1029, 0.25, 0.2591], ["O", "2e", 0.6194, 0.25, 0.7597], ["O", "2e", 0.6529, 0.25, 0.2209], ["O", "4f", 0.0345, 0.5485, 0.2271], ["O", "4f", 0.1849, 0.025, 0.4189], ["O", "4f", 0.2105, 0.5288, 0.8783], ["O", "4f", 0.2506, 0.0071, 0.6527], ["O", "4f", 0.2903, 0.0421, 0.2123], ["O", "4f", 0.4566, 0.0243, 0.8237], ["O", "4f", 0.47, 0.5207, 0.3938]], "relaxed_in": "r²SCAN", "starting_structure": "a measured one from the Crystallography Open Database"}, "ground_state": {"method": "r²SCAN", "program": "dft", "energy_above_hull_meV_per_atom": 1, "band_gap_eV": 2.2, "magnetic_order": "antiferromagnetic"}, "notes_on_the_results": {"notes": ["With 2% less and more volume (steps of 0.02 in ln V), and the shape and atoms relaxed, in the same magnetic order, the pressure changes by +0.69 and −0.62 GPa, which is a bulk modulus of 32.9 GPa. Each 1% of volume changes a by 0.34%, b by 0.36% and c by 0.28%, and the angles too.", "The r²SCAN gap changes by +2 meV when squeezed and by −3 meV when stretched, so dE/d ln V is −0.14 eV and dE/dP is 4.1 meV per GPa.", "The least direct gap changes by +3 meV when squeezed and by −4 meV when stretched, so its dE/d ln V is −0.18 eV and its dE/dP is 5.5 meV per GPa.", "The integral of the spin density's size, which is 0.07 μB per atom, changes by +0.02% when squeezed and by −0.01% when stretched, so d ln m/d ln V is −0.01.", "A slope of under 1 eV in the volume is within the method's error, so even its sign is unsure.", "The remaining notes are on the crystal's structure and ground state.", "Without a U, the gap in r²SCAN of a compound with moments on an open d shell can be several times too narrow."]}, "run_times": {"this_property": ["r²SCAN relaxation in a fixed cell, 7 runs (62 atoms, 48 k-points, spin-polarised): from 2.0 min (2 steps) to 4.3 min (7 steps) on 16 vCPUs (AMD EPYC), summing to 21 min.", "r²SCAN single point with band energies, 3 runs (62 atoms, 48 k-points, bands at 36 k-points, spin-polarised): 85 s to 1.8 min each on 16 vCPUs (AMD EPYC), summing to 4.7 min.", "Together these used 6.8 vCPU-hours."]}}